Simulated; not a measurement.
{"material": "amorphous SiO₂/largely crystalline HfO₂ with an oxide layer of 75% Pb and 25% Sr", "family": "dipole layers between amorphous silica and largely crystalline hafnia", "design": {"dopant": "Pb", "codopant": "Sr", "share": 25}, "added_cations_1e14_per_cm2": {"Pb": 5.44, "Sr": 1.81}, "method": "Learned potentials made this structure. NEP89 quenched the two films, and PET-MAD relaxed them, and then, with every mass set to 25 u, melted the middle of the stack at 5000 K, held it at 3200 K for 4.5 ps, cooled it to 1400 K in 9 ps and then to 100 K, and relaxed it. r²SCAN at 500 eV (PAW, Γ point, dipole correction) then relaxed it for up to 12 steps, towards 0.12 eV/Å. Atoms tagged 0 stayed where the potentials put them, and those tagged 2 moved as one body. The undoped stacks' and crystalline oxides' values were calculated beforehand in the DFT code, with the same PAW files. A threshold shift is the vacuum step of a blank, which is the same stack with a layer of HfO₂, less this stack's.", "check_against_measurements": "This method missed its check: for six elements, differences between mean shifts were 0.32 V off, where 0.25 was allowed and predicting no change gives 0.44. That supports a large change's direction, and not its size. The other quantities are unchecked. No measured shift was compared for Pb. Measured with Sr alone, in other stacks: the most negative of five caps of unknown dose (Kirsch et al., Applied Physics Letters, 2008), whose shifts were 0.25 to 0.6 V in size (Sivasubramani et al., VLSI Symposium 2007).", "limits": "There is no silicon channel, gate metal or fixed charge, and the layer was put at the interface by hand. The potentials have no explicit long-range electrostatics. PET-MAD's energies favour large dipoles more than r²SCAN's do, so it probably exaggerates differences between layers. The slab's free faces can set its gap. The melt's height is fixed by an assumed volume for each oxide, which the added thickness mostly repeats.", "note": "This is one small glass. Its step scatters from glass to glass by 0.6 to 1.2 V, depending on the layer, so only the mean of many is a prediction. A state's shares are as the DFT code divides it among the atoms, and another division would give other shares.", "zero_of_the_shifts": "The blank only adds HfO₂ to HfO₂, which should shift nothing, yet its vacuum step lies 0.26 ± 0.05 V from that of the stack with no layer, for an unknown cause. So the zero of these shifts is unsure by about that much, and those from the blank were mostly more negative than the measured ones.", "threshold_shift_of_all_cells_V": {"mean": -1.01, "standard_error": 0.082, "cells": 128, "mean_from_the_stack_with_no_layer": -0.745}, "r2SCAN": {"vacuum_step_hafnia_less_silica_eV": -1.537, "slab_gap_eV": 3.239, "highest_filled_state_shares": {"O": 0.71, "Si": 0.01, "Hf": 0.02, "Pb": 0.26, "Sr": 0.0}, "lowest_empty_state_shares": {"O": 0.42, "Si": 0.01, "Hf": 0.06, "Pb": 0.5, "Sr": 0.01}, "threshold_shift_V": -0.056, "largest_force_left_eV_per_angstrom": 0.061, "dopants": {"Pb": {"effective_coordination_number": 3.39, "oxygen_bond_angstrom": 2.337, "share_of_its_oxygens_on_Si": 0.26, "share_of_its_oxygens_on_Hf": 0.74}, "Sr": {"effective_coordination_number": 5.78, "oxygen_bond_angstrom": 2.581, "share_of_its_oxygens_on_Si": 0.15, "share_of_its_oxygens_on_Hf": 0.85}}, "Si_O_Si_bridges": 45, "oxygens_on_one_Si": 6, "O_O_bonds": 0}, "structure_from_the_learned_potentials": {"cell_angstrom": [10.5, 10.5, 30.0], "elements": "O O O Si O O Si O O Si Si Si O O Si Si O Si O Si O Si Si Si O O Si O Si O O O Si Si O O Si O O Si O O Si O O O O O O O O O O Si O Si Si O O Si O O O O O O O O Si O O O O O O O Hf Hf Hf Hf Hf Hf O Hf O Hf O O O O Hf O Hf O O O Hf O O Hf O O O O O O Hf Hf O O O O Hf Hf O O O O O O O O O O Hf O O O O O Hf Hf Hf Hf O Hf O Hf O O O O O Hf O Pb O O O Pb Pb O Pb Sr Sr Pb O O O Pb", "tags": "1001000010000011101111011111001000101000010000101111001100011000011101012112222121111112122211222211221111112121212121112122212122112222121212211111111111111111", "positions_angstrom": [[9.985, 9.328, 11.012], [1.394, 6.51, 7.695], [8.62, 4.161, 5.438], [0.784, 5.196, 12.093], [8.257, 10.079, 8.977], [5.277, 7.773, 5.909], [3.845, 8.242, 6.477], [9.301, 0.424, 6.876], [4.97, 8.313, 10.454], [4.896, 7.31, 9.188], [1.675, 0.043, 9.063], [8.517, 4.153, 8.566], [9.757, 8.275, 7.609], [2.667, 0.768, 8.026], [8.471, 9.775, 10.588], [8.521, 1.681, 12.628], [3.962, 9.534, 12.501], [6.628, 7.547, 6.763], [4.3, 5.93, 9.788], [2.453, 10.133, 12.072], [3.97, 2.208, 10.182], [7.606, 7.591, 12.414], [4.367, 3.67, 6.48], [4.707, 8.142, 12.045], [10.132, 1.851, 12.787], [10.028, 4.468, 11.452], [8.412, 4.598, 11.527], [0.33, 6.725, 12.417], [2.022, 5.938, 6.312], [6.277, 7.185, 8.33], [7.642, 8.423, 10.989], [3.202, 4.806, 6.346], [3.911, 0.792, 7.015], [8.727, 9.536, 7.527], [6.246, 2.694, 10.164], [3.847, 7.892, 8.081], [0.372, 8.01, 11.388], [3.892, 2.138, 6.057], [4.679, 3.568, 8.07], [0.535, 7.675, 8.415], [0.061, 2.708, 6.606], [7.933, 3.22, 12.282], [7.195, 4.681, 6.108], [7.486, 8.92, 6.695], [1.434, 8.998, 8.659], [0.747, 5.16, 5.596], [8.662, 8.194, 13.425], [3.81, 9.864, 6.235], [0.309, 7.183, 9.959], [5.186, 1.894, 12.653], [2.251, 0.806, 13.213], [1.623, 8.752, 12.117], [7.202, 4.192, 7.646], [10.064, 4.243, 6.257], [7.81, 5.96, 12.21], [3.695, 5.491, 11.222], [5.148, 2.332, 8.998], [7.341, 6.294, 6.047], [0.371, 0.977, 8.862], [5.014, 2.749, 11.336], [2.256, 0.163, 10.57], [2.702, 7.331, 5.723], [9.688, 4.899, 7.708], [8.979, 2.593, 8.682], [5.714, 4.137, 5.63], [1.171, 4.391, 13.462], [4.58, 4.27, 11.794], [8.063, 4.778, 9.961], [9.943, 1.676, 7.73], [3.812, 6.772, 12.27], [5.21, 1.019, 8.011], [3.232, 1.164, 17.417], [9.977, 0.811, 24.562], [2.725, 2.967, 15.323], [9.787, 2.022, 19.987], [1.228, 3.204, 22.547], [2.98, 4.622, 23.028], [1.228, 1.959, 24.134], [8.234, 7.204, 24.138], [3.008, 3.166, 17.337], [6.48, 4.623, 23.027], [8.293, 3.398, 20.326], [7.762, 3.876, 18.461], [7.876, 6.978, 20.754], [0.441, 6.74, 16.177], [3.22, 0.05, 19.06], [6.912, 5.042, 20.838], [8.239, 8.453, 22.555], [5.794, 5.918, 16.716], [1.229, 5.732, 22.747], [9.98, 9.868, 23.04], [1.231, 8.454, 22.554], [1.054, 2.943, 20.47], [2.688, 1.714, 20.232], [9.984, 8.5, 24.517], [2.979, 8.502, 24.51], [8.229, 1.957, 24.132], [2.977, 3.254, 24.503], [4.757, 6.252, 19.5], [6.225, 5.222, 18.455], [9.978, 3.253, 24.508], [4.728, 0.484, 22.744], [9.769, 7.171, 20.328], [0.278, 9.675, 16.087], [6.744, 2.187, 20.642], [6.046, 7.895, 12.914], [4.47, 8.066, 20.462], [2.83, 5.584, 19.309], [4.731, 5.736, 22.739], [7.957, 1.104, 14.058], [6.477, 3.253, 24.498], [5.027, 0.614, 19.732], [2.977, 9.87, 23.037], [1.031, 2.451, 14.051], [2.984, 6.059, 24.556], [10.036, 4.412, 20.924], [8.231, 0.48, 22.748], [10.338, 2.454, 15.582], [1.329, 6.91, 18.673], [6.533, 8.537, 20.676], [2.979, 0.814, 24.559], [10.089, 9.735, 20.961], [1.227, 0.482, 22.749], [4.726, 3.21, 22.544], [6.479, 9.871, 23.036], [8.439, 0.791, 17.31], [6.481, 6.06, 24.555], [3.102, 7.989, 15.955], [8.235, 3.204, 22.546], [8.232, 5.733, 22.744], [1.422, 8.246, 16.936], [4.748, 2.413, 20.44], [4.728, 1.96, 24.128], [4.732, 7.206, 24.134], [9.98, 6.058, 24.56], [9.981, 4.619, 23.032], [1.406, 9.475, 18.699], [1.231, 7.205, 24.139], [1.516, 3.735, 18.641], [6.482, 8.502, 24.508], [2.704, 7.059, 20.734], [4.73, 8.458, 22.552], [6.477, 0.813, 24.557], [0.954, 8.338, 20.412], [2.121, 5.134, 11.16], [0.15, 1.012, 17.48], [7.564, 6.702, 18.809], [8.132, 0.617, 11.434], [3.126, 5.179, 17.278], [8.612, 9.431, 15.28], [4.309, 0.987, 14.363], [4.642, 3.51, 18.728], [5.239, 8.064, 16.626], [2.568, 5.777, 15.02], [7.925, 0.118, 19.728], [8.043, 2.503, 15.936], [2.822, 4.294, 20.886], [2.983, 9.549, 20.924], [4.195, 8.782, 18.606], [9.964, 5.731, 17.99]]}, "structure_after_r2SCAN": {"cell_angstrom": [10.5, 10.5, 30.0], "elements": "O O O Si O O Si O O Si Si Si O O Si Si O Si O Si O Si Si Si O O Si O Si O O O Si Si O O Si O O Si O O Si O O O O O O O O O O Si O Si Si O O Si O O O O O O O O Si O O O O O O O Hf Hf Hf Hf Hf Hf O Hf O Hf O O O O Hf O Hf O O O Hf O O Hf O O O O O O Hf Hf O O O O Hf Hf O O O O O O O O O O Hf O O O O O Hf Hf Hf Hf O Hf O Hf O O O O O Hf O Pb O O O Pb Pb O Pb Sr Sr Pb O O O Pb", "tags": "1001000010000011101111011111001000101000010000101111001100011000011101012112222121111112122211222211221111112121212121112122212122112222121212211111111111111111", "positions_angstrom": [[9.99, 9.307, 10.998], [1.394, 6.51, 7.695], [8.62, 4.161, 5.438], [0.828, 5.172, 11.98], [8.257, 10.079, 8.977], [5.277, 7.773, 5.909], [3.845, 8.242, 6.477], [9.301, 0.424, 6.876], [4.981, 8.3, 10.448], [4.896, 7.31, 9.188], [1.675, 0.043, 9.063], [8.517, 4.153, 8.566], [9.757, 8.275, 7.609], [2.667, 0.768, 8.026], [8.475, 9.727, 10.563], [8.623, 1.63, 12.524], [3.981, 9.463, 12.479], [6.628, 7.547, 6.763], [4.364, 5.898, 9.75], [2.481, 10.062, 12.045], [3.979, 2.194, 10.186], [7.64, 7.526, 12.351], [4.367, 3.67, 6.48], [4.738, 8.094, 12.03], [10.239, 1.813, 12.597], [10.06, 4.439, 11.367], [8.447, 4.557, 11.499], [0.355, 6.669, 12.371], [2.022, 5.938, 6.312], [6.277, 7.185, 8.33], [7.651, 8.36, 10.928], [3.202, 4.806, 6.346], [3.911, 0.792, 7.015], [8.727, 9.536, 7.527], [6.256, 2.704, 10.148], [3.847, 7.892, 8.081], [0.356, 7.977, 11.381], [3.892, 2.138, 6.057], [4.679, 3.568, 8.07], [0.535, 7.675, 8.415], [0.061, 2.708, 6.606], [8.008, 3.169, 12.249], [7.195, 4.681, 6.108], [7.486, 8.92, 6.695], [1.434, 8.998, 8.659], [0.747, 5.16, 5.596], [8.752, 8.132, 13.292], [3.81, 9.864, 6.235], [0.284, 7.166, 9.942], [5.269, 1.88, 12.637], [2.298, 0.722, 13.181], [1.624, 8.704, 12.096], [7.202, 4.192, 7.646], [10.064, 4.243, 6.257], [7.822, 5.893, 12.204], [3.71, 5.454, 11.149], [5.148, 2.332, 8.998], [7.341, 6.294, 6.047], [0.371, 0.977, 8.862], [5.041, 2.723, 11.331], [2.289, 0.128, 10.557], [2.702, 7.331, 5.723], [9.688, 4.899, 7.708], [8.979, 2.593, 8.682], [5.714, 4.137, 5.63], [1.312, 4.34, 13.29], [4.549, 4.236, 11.79], [8.058, 4.783, 9.951], [9.943, 1.676, 7.73], [3.849, 6.714, 12.227], [5.21, 1.019, 8.011], [3.597, 1.059, 16.962], [10.337, 0.658, 24.123], [2.958, 2.886, 15.009], [10.103, 1.91, 19.548], [1.588, 3.051, 22.107], [3.34, 4.468, 22.588], [1.588, 1.805, 23.695], [8.594, 7.05, 23.698], [3.3, 3.071, 16.996], [6.84, 4.469, 22.588], [8.62, 3.304, 19.882], [8.076, 3.794, 18.022], [8.261, 6.885, 20.328], [0.872, 6.508, 15.707], [3.566, -0.069, 18.608], [7.289, 4.958, 20.389], [8.599, 8.299, 22.116], [6.092, 5.896, 16.291], [1.59, 5.578, 22.308], [10.341, 9.714, 22.601], [1.591, 8.3, 22.115], [1.361, 2.814, 20.046], [2.997, 1.61, 19.722], [10.344, 8.346, 24.078], [3.339, 8.348, 24.071], [8.589, 1.803, 23.693], [3.338, 3.101, 24.063], [5.098, 6.152, 19.087], [6.575, 5.203, 18.015], [10.338, 3.099, 24.068], [5.089, 0.33, 22.304], [10.155, 6.994, 19.988], [0.426, 9.492, 15.771], [7.056, 2.139, 20.215], [6.087, 7.839, 12.888], [4.842, 7.97, 20.022], [3.166, 5.494, 18.912], [5.091, 5.582, 22.3], [8.144, 1.011, 13.958], [6.837, 3.099, 24.059], [5.369, 0.548, 19.27], [3.337, 9.716, 22.597], [1.159, 2.41, 13.836], [3.344, 5.905, 24.116], [10.386, 4.271, 20.496], [8.591, 0.326, 22.309], [10.539, 2.435, 15.406], [1.629, 6.776, 18.233], [6.885, 8.469, 20.284], [3.339, 0.66, 24.119], [10.438, 9.598, 20.509], [1.587, 0.328, 22.31], [5.087, 3.056, 22.105], [6.839, 9.717, 22.596], [8.68, 0.737, 17.053], [6.841, 5.906, 24.116], [3.383, 7.941, 15.512], [8.595, 3.051, 22.107], [8.592, 5.579, 22.304], [1.695, 8.102, 16.482], [5.065, 2.332, 19.992], [5.088, 1.806, 23.689], [5.092, 7.052, 23.694], [10.34, 5.904, 24.12], [10.341, 4.466, 22.593], [1.794, 9.321, 18.249], [1.591, 7.051, 23.699], [1.778, 3.681, 18.234], [6.842, 8.348, 24.068], [3.052, 6.963, 20.297], [5.09, 8.304, 22.112], [6.837, 0.659, 24.117], [1.289, 8.2, 19.972], [2.135, 5.16, 11.001], [0.404, 0.866, 17.174], [7.907, 6.66, 18.385], [8.131, 0.582, 11.371], [3.479, 5.066, 16.896], [8.715, 9.416, 15.115], [4.4, 0.876, 14.338], [4.999, 3.42, 18.29], [5.541, 8.033, 16.141], [3.018, 5.636, 14.624], [8.136, 0.026, 19.355], [8.204, 2.49, 15.765], [3.202, 4.148, 20.447], [3.368, 9.448, 20.481], [4.604, 8.696, 18.169], [10.402, 5.472, 17.432]]}, "run_times": ["melt and quench of 2 cells with the learned potential PET-MAD, 64 runs (160 atoms): 2,044 to 4,398 s each on 4 vCPUs (AMD EPYC, Intel Xeon).", "r²SCAN relaxation, 128 runs (160 atoms): 132 to 1,260 s each on 16 vCPUs (AMD EPYC, Intel Xeon).", "HSE06 single point, 4 runs (160 atoms): 402 to 963 s each on 16 vCPUs (AMD EPYC, Intel Xeon)."]}